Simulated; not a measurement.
{"formula": "MgCdS2", "space_group": "Cm", "property": "Pockels effect", "method": {"name": "r²SCAN perturbation theory for χ⁽²⁾, the Raman tensors, the Born charges and the vibrations at Γ, in a clamped cell at 0 K and at low optical frequency", "program": "The DFT code, with our own scripts for combining those by Veithen, Gonze and Ghosez's formula", "known_error": "In our tests on ten bulk crystals with gaps over 1.5 eV in r²SCAN, a main entry was typically 16% from the measured one and 0.6 to 1.3 times it, but three or four times off against films of AlN and GaN, and other entries were rougher."}, "notes": ["r is in Voigt's notation, with x along a, y along b and z normal to both. Symmetry gives the entries that aren't listed, and all change sign in the inverted crystal.", "Each largest value is over all polarisations of the light and directions of the field. The field's sense, which isn't given, is the one that makes r positive, and its parts' signs follow that.", "A field E changes the refractive index n by −n³rE/2.", "The electrons' and the ions' parts are given for the six largest entries only.", "The remaining notes are on the crystal's structure and ground state.", "The gap in r²SCAN is typically 20 to 30% too narrow, by our tests."], "values": {"largest_r_pm_per_V": 2.18, "largest_n3r_pm_per_V": 20.7, "largest_n3r_over_the_permittivity_along_the_field_pm_per_V": 2.76, "of_the_largest_r": {"light_polarised": "at θ = 78° from z and φ = 0° from x", "field": "at θ = 84° from z and φ = 0° from x", "electrons_part_pm_per_V": 1.58, "ions_part_pm_per_V": 0.59, "clamped_permittivity_along_the_field": 7.52, "vibrations_that_give_most": [{"frequency_cm-1": 108, "part_pm_per_V": 0.62, "kinetic_energy": "38% on S, 33% on Mg and 29% on Cd"}]}, "r_pm_per_V": {"r11": 2.0, "r42": -1.64, "r23": -1.59, "r31": -0.93, "r53": -0.93, "r62": -0.85, "r21": -0.82, "r51": 0.73, "r33": 0.69, "r13": 0.6}, "electrons_parts_pm_per_V": {"r11": 1.44, "r42": -1.14, "r23": -1.13, "r31": -0.76, "r53": -0.76, "r62": -0.63}, "ions_parts_pm_per_V": {"r11": 0.56, "r42": -0.5, "r23": -0.45, "r31": -0.17, "r53": -0.16, "r62": -0.22}, "refractive_indices_for_light_polarised": {"at θ = 67° from z and φ = 0° from x": 2.12, "at θ = 23° from z and φ = 180° from x": 2.124, "along b": 2.13}}, "structure": {"cell": {"a": 13.527, "b": 4.083, "c": 7.053, "beta": 100.11}, "sites": [["Mg", "2a", 0, 0, 0], ["Mg", "2a", 0.2528, 0, 0.754], ["Cd", "2a", 0.5027, 0, 0.5044], ["Cd", "2a", 0.7496, 0, 0.2451], ["S", "2a", 0.0692, 0, 0.7013], ["S", "2a", 0.3116, 0, 0.4454], ["S", "2a", 0.5583, 0, 0.178], ["S", "2a", 0.816, 0, 0.9287]], "relaxed_in": "r²SCAN", "starting_structure": "a calculated one from the Alexandria database"}, "ground_state": {"method": "r²SCAN", "program": "dft", "energy_above_hull_meV_per_atom": 17, "magnetic_order": "none"}, "notes_on_the_results": {"notes": ["The electrons' response keeps r²SCAN's own gap, which is about 2.6 eV on its k-mesh, though a mesh can miss the band edges. The cell is clamped, as above its acoustic resonances, so the part that a piezoelectric strain adds is left out.", "The product n³r is largest for about the same light and field as r.", "The ratio of n³r to the clamped permittivity along the field is largest for about the same light and field as r."]}, "run_times": {"this_property": ["r²SCAN DFPT Raman tensors and χ⁽²⁾ with their ground state (8 atoms, 144 k-points, 320-point k-mesh for the density and further k-points of its own for the field's response): 3.5 min on 16 vCPUs (AMD EPYC).", "r²SCAN DFPT Γ-point phonons, permittivity and Born charges with their ground state (8 atoms, 80 k-points, further k-points of its own for the field's response): 37 s on 16 vCPUs (AMD EPYC).", "Together these used 65 vCPU-minutes."]}}